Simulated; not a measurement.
{"formula": "C12I4F6", "space_group": "P2_12_12", "property": "relaxed structure and formation energy", "method": {"name": "r²SCAN+rVV10", "program": "dft", "known_error": "On crystals of molecules or chains in our tests, it missed measured formation enthalpies by 0.07 eV per atom and volumes by 3% on average. Its competing phases and elements may have used any of our builds. Put on one zero, their energies agreed within 0.13 meV per atom in nine of ten, but about one magnetic run in fifty ended in another state."}, "notes": ["A learned potential took the relaxation's first steps, and DFT finished it. No distortion of lower symmetry was looked for, except any that an order of spins or orbitals brings, so the crystal may be unstable against one.", "The values with spin–orbit coupling rest on a further run, with no atom moved. All the others leave it out.", "The hull is built from a list of measured and predicted phases of these elements, in the same method. Most of those were relaxed by a learned potential and then loosely by DFT, which in a few left the potential's cell as it was.", "The cohesive energy is relative to free atoms, and not to free molecules.", "A label such as C1 counts that element's sites, in the structure's order.", "Our list of phases has no other structure of this formula, so none was compared.", "In a crystal of molecules, the gap in r²SCAN+rVV10 was typically 35 to 45% narrower than by G₀W₀ in our tests."], "structure": {"cell": {"a": 8.039, "b": 23.036, "c": 4.251}, "sites": [["C", "4c", 0.0163, 0.1328, 0.2772], ["C", "4c", 0.0289, 0.9696, 0.1512], ["C", "4c", 0.0672, 0.0752, 0.2768], ["C", "4c", 0.1358, 0.8543, 0.1396], ["C", "4c", 0.1822, 0.9537, 0.0229], ["C", "4c", 0.2378, 0.8966, 0.0107], ["I", "4c", 0.0358, 0.3748, 0.1934], ["I", "4c", 0.1579, 0.198, 0.4808], ["F", "4c", 0.1855, 0.7991, 0.1309], ["F", "4c", 0.2126, 0.0618, 0.4073], ["F", "4c", 0.2222, 0.495, 0.0988]], "relaxed_in": "r²SCAN+rVV10", "before_relaxation": {"source": "a measured one from the Crystallography Open Database", "space_group": "P2_12_12", "cell": {"a": 8.067, "b": 23.1, "c": 4.34}, "sites": [["C", "4c", 0.012, 0.132, 0.2792], ["C", "4c", 0.0311, 0.9684, 0.154], ["C", "4c", 0.066, 0.0749, 0.284], ["C", "4c", 0.1391, 0.8541, 0.1443], ["C", "4c", 0.1823, 0.9545, 0.0191], ["C", "4c", 0.2363, 0.8974, 0.0143], ["I", "4c", 0.0376, 0.3763, 0.1925], ["I", "4c", 0.1522, 0.1979, 0.4811], ["F", "4c", 0.1895, 0.7997, 0.1364], ["F", "4c", 0.2095, 0.0626, 0.4095], ["F", "4c", 0.2256, 0.4956, 0.0993]]}}, "values": {"formation_energy_eV_per_atom": -0.361, "energy_above_hull_meV_per_atom": 333, "cohesive_energy_eV_per_atom": 5.07, "band_gap_eV": 3.36, "gap_is_direct": false, "least_direct_gap_eV": 3.4, "density_g_per_cm3": 3.23, "volume_Å3_per_atom": 17.89, "magnetic_order": "none", "formation_energy_with_spin_orbit_eV_per_atom": -0.359, "band_gap_with_spin_orbit_eV": 3.29, "least_direct_gap_with_spin_orbit_eV": 3.35, "dimensions_of_bonding": 0, "is_polar": false, "nearest_neighbours_Å": {"C–F": 1.33, "C–C": 1.39, "C–I": 2.07}, "neighbours": {"C1 and C6": "2 C at 1.39 Å (117 to 118° apart) and 1 I at 2.07 to 2.08 Å", "C2": "3 C (2 at 1.40 and 1 at 1.47 Å)", "C3, C4 and C5": "1 F at 1.33 Å and 2 C at 1.39 to 1.40 Å", "I1 and I2": "1 C at 2.07 to 2.08 Å", "F1, F2 and F3": "1 C at 1.33 Å"}, "lowest_mixture_of_other_formulas": [{"formula": "C", "share_of_atoms": 0.477}, {"formula": "CF4", "space_group": "C2/c", "share_of_atoms": 0.341, "formation_energy_eV_per_atom": -2.036, "structure_is_from": "the Materials Project"}, {"formula": "I2", "share_of_atoms": 0.182}], "energy_above_that_mixture_meV_per_atom": 333}, "measured": ["Measured at 110 K: a = 8.067 Å, b = 23.100 Å and c = 4.340 Å (Lu et al., Chemistry of Materials, 2014; COD 4002035). The relaxed volume is 2.7% smaller. In the measured cell, the relaxed fractional coordinates put every atom within 0.05 Å of its measured place.", "Measured: volume 18.38 Å³/atom (110 K, diffraction)."], "notes_on_the_results": {"notes": ["The strongest bonds, judged by their lengths, form separate C₁₂I₄F₆ groups, and the shortest contact between those is F–F at 2.66 Å.", "The formation energy is relative to graphite, solid I₂ and F₂ molecules.", "The relaxed crystal is itself among the listed phases, and the Materials Project or the COD lists a sample in its space group.", "No moments survive from a start with parallel spins.", "The band gap is indirect, from Γ to a point near k = (0.4, 0, 0.5). The least direct gap lies at a point near k = (0.4, 0, 0.5). Here k is in the reciprocal axes of the conventional cell."]}, "run_times": {"relaxation_and_ground_state": ["The learned potential PET-MAD, first guess at the structure, which DFT may not use (44 atoms): 29 s on 4 vCPUs (AMD EPYC).", "r²SCAN+rVV10 single point, 2 runs (44 atoms, 15 k-points): 13 s and 27 s (spin-polarised) on 16 vCPUs (Intel Xeon).", "r²SCAN+rVV10 relaxation, 3 runs (44 atoms): from 24 s (18 k-points, 2 steps) to 55 s (56 k-points, 2 steps) on 16 vCPUs (Intel Xeon), summing to 2.1 min.", "r²SCAN+rVV10 single point with band energies, 3 runs (44 atoms, 18 k-points): from 32 s (bands at 8 k-points) to 72 s (bands at 64 k-points) on 16 vCPUs (Intel Xeon), summing to 2.4 min.", "r²SCAN+rVV10+SOC single point with band energies (44 atoms, 15 k-points, bands at 15 k-points): 2.0 min on 16 vCPUs (Intel Xeon).", "Together these used 2.0 vCPU-hours."]}}